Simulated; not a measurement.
{"formula": "AlSb", "space_group": "F-43m", "property": "the optical frequencies, with the atoms that move in each", "method": {"name": "lattice dynamics at Γ, starting from the crystal as relaxed in AM05", "program": "VASP 6.6.1", "run_in": "AM05", "as_run": ["VASP calculated the vibrations at Γ from displacements in AM05, for the relaxed crystal."], "in_general": "The harmonic frequencies at the zone centre of the primitive cell are calculated in the ground state's own method and magnetic order, for a metal or an insulator. They leave out the longitudinal shift, anharmonicity and the rest of the zone, so they can't show that a crystal is stable. Against 15 or more crystals' measurements, r²SCAN's and HSE06's highest frequency was typically 2 or 3% off, more if soft. Our DFT code gives the force constants, or VASP the forces on displaced atoms, from which our own scripts take them. The scripts impose the crystal's symmetry and the acoustic sum rule, and find the modes."}, "notes": ["VASP calculated the vibrations at Γ from displacements in AM05, for the relaxed crystal."], "structure": {"cell": {"a": 6.172}, "sites": [["Al", "4a", 0, 0, 0], ["Sb", "4c", 0.25, 0.25, 0.25]], "relaxed_in": "AM05", "starting_structure": "a measured one from the Crystallography Open Database"}, "values": {"lowest_optical_vibration_at_Γ_in_cm⁻¹": 310, "highest_vibration_at_Γ_without_the_longitudinal_shift_in_cm⁻¹": 310}, "notes_on_the_results": {"notes": ["Optical vibrations at Γ in cm⁻¹: 310 (×3). Its kinetic energy is 82% Al and 18% Sb. In a polar crystal these are the transverse frequencies.", "Each element's frequency in cm⁻¹, if one of its atoms moved in every primitive cell, all in step, with the other atoms held, as a root mean square over sites and directions: Al 280 and Sb 132. The root mean square of all the frequencies at Γ, with the three acoustic ones as zero, is 219 cm⁻¹."]}, "run_times": {"this_calculation": ["VASP, AM05 forces in one displaced cell for Γ phonons, 2 runs (2 atoms, 7×7×7 k-mesh): 21 to 23 s each on 16 vCPUs."]}}